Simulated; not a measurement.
{"formula": "Ta3V(PO4)6", "space_group": "P1", "property": "band gap and magnetic moments under pressure", "method": {"name": "r²SCAN+U (U = 1 eV on V), from cells of slightly less and more volume with the shape and atoms relaxed, at 0 K", "program": "dft", "known_error": "In our tests of r²SCAN on nine mostly stiff crystals without moments, the gap's dE/d ln V was on average 1.0 eV from the measured one and its dE/dP 7 meV per GPa, though a soft crystal's error per GPa can be many times that, and those tests say nothing of a magnet's slopes."}, "notes": ["The slopes leave out spin–orbit coupling, which can change them.", "The remaining notes are on the crystal's structure and ground state.", "In our tests on oxides, the gap in r²SCAN with a U missed measured ones by 0.5 eV on average, and was about as often too wide as too narrow.", "r²SCAN+U can choose the wrong magnetic order, or give one to a crystal that really has none.", "With a U, an order of the d orbitals can distort a crystal far more than it really does."], "caution": "Some of these results are doubtful; see the notes after them.", "structure": {"cell": {"a": 8.638, "b": 8.641, "c": 8.936, "alpha": 61.14, "beta": 61.14, "gamma": 60.02}, "sites": [["Ta", "1a", 0, 0, 0], ["Ta", "1a", 0.2139, 0.2167, 0.3543], ["Ta", "1a", 0.7155, 0.7182, 0.8493], ["V", "1a", 0.5013, 0.5, 0.4969], ["P", "1a", 0.1117, 0.3924, 0.6738], ["P", "1a", 0.3251, 0.8847, 0.1815], ["P", "1a", 0.3905, 0.8224, 0.6748], ["P", "1a", 0.6085, 0.3269, 0.1808], ["P", "1a", 0.8204, 0.1133, 0.6739], ["P", "1a", 0.8835, 0.6086, 0.1829], ["O", "1a", 0.0001, 0.1242, 0.51], ["O", "1a", 0.0579, 0.4272, 0.2065], ["O", "1a", 0.0667, 0.2273, 0.8425], ["O", "1a", 0.1171, 0.3671, 0.5117], ["O", "1a", 0.1422, 0.9412, 0.1472], ["O", "1a", 0.2292, 0.8598, 0.8469], ["O", "1a", 0.2896, 0.4022, 0.6505], ["O", "1a", 0.3091, 0.0555, 0.2109], ["O", "1a", 0.3445, 0.7108, 0.3404], ["O", "1a", 0.36, 0.0065, 0.5155], ["O", "1a", 0.3991, 0.6609, 0.6483], ["O", "1a", 0.4249, 0.3091, 0.2116], ["O", "1a", 0.4903, 0.8617, 0.0071], ["O", "1a", 0.5723, 0.7864, 0.6998], ["O", "1a", 0.6077, 0.3447, 0.3392], ["O", "1a", 0.6375, 0.4941, 0.0081], ["O", "1a", 0.6531, 0.2888, 0.6557], ["O", "1a", 0.7141, 0.5992, 0.3466], ["O", "1a", 0.7698, 0.1455, 0.144], ["O", "1a", 0.7862, 0.9409, 0.7003], ["O", "1a", 0.8548, 0.6413, 0.0113], ["O", "1a", 0.8649, 0.0646, 0.8421], ["O", "1a", 0.9374, 0.7718, 0.1469], ["O", "1a", 0.9403, 0.5721, 0.703]], "relaxed_in": "r²SCAN+U (U = 1 eV on V)", "starting_structure": "a guess, made by putting other elements into another crystal's structure, and relaxing or resizing it with learned potentials"}, "values": {"gap_slope_with_pressure_meV_per_GPa": 0.5, "gap_slope_with_log_volume_eV": -0.04, "least_direct_gap_slope_with_log_volume_eV": 0.01, "log_moment_slope_with_log_volume": -0.02, "hydrostatic_bulk_modulus_GPa": 70.8}, "ground_state": {"method": "r²SCAN+U", "program": "dft", "energy_above_hull_meV_per_atom": 0, "band_gap_eV": 1.78, "band_gap_with_spin_orbit_eV": 1.78, "magnetic_order": "ferromagnetic", "kind_of_order_is_decided_in_this_method": false}, "notes_on_the_results": {"notes": ["With 2% less and more volume (steps of 0.02 in ln V), and the shape and atoms relaxed, in the same magnetic order, the pressure changes by +1.24 and −1.60 GPa, which is a bulk modulus of 70.8 GPa. Each 1% of volume changes a by 0.13%, b by 0.14% and c by 0.56%, and the angles too.", "The r²SCAN+U gap changes by +4 meV when squeezed and by +3 meV when stretched, so dE/d ln V is −0.04 eV and dE/dP is 0.5 meV per GPa. The two sides differ, so that slope is rough.", "The least direct gap changes by +3 meV when squeezed and by +3 meV when stretched, so its dE/d ln V is 0.01 eV and its dE/dP is −0.2 meV per GPa. The two sides differ, so that slope is rough.", "The integral of the spin density's size, which is 0.06 μB per atom, changes by +0.08% when squeezed and by −0.01% when stretched, so d ln m/d ln V is −0.02. The net moment doesn't change.", "A slope of under 1 eV in the volume is within the method's error, so even its sign is unsure.", "The remaining notes are on the crystal's structure and ground state.", "The crystal's structure is within 0.1 Å of space group R3.", "The crystal's relaxation began in space group R3 with 34 atoms in the primitive cell, and didn't keep that symmetry.", "The magnetic order is undecided, since the lowest states are too close to rank with confidence. The spins lie 8.6 Å or more apart and hardly couple, so they would be paramagnetic at all but the lowest temperatures."]}, "run_times": {"this_property": ["r²SCAN+U relaxation in a fixed cell, 11 runs (34 atoms, 108 k-points, spin-polarised): from 2.4 min (1 step) to 11 min (8 steps) on 16 vCPUs (AMD EPYC), summing to 82 min.", "r²SCAN+U single point with band energies, 3 runs (34 atoms, 108 k-points, spin-polarised): from 2.7 min (bands at 53 k-points) to 3.2 min (bands at 52 k-points) on 16 vCPUs (AMD EPYC), summing to 9.1 min.", "Together these used 24 vCPU-hours."]}}